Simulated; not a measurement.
{"formula": "CdPtGeO5", "space_group": "C2/c", "property": "point defect", "of": {"defect": "Cd vacancy"}, "method": {"name": "DD-RSH-CAM supercell at one k-point, with the atoms held where r²SCAN left them after a search in PBEsol, and corrected for its size", "program": "VASP 6.6.1, with our DFT code for the band gap and the permittivities, and pydefect 0.10.1 for the correction"}, "notes": ["Charges from +2 to −2 were calculated, in a supercell of 80 atoms whose images lie 10.1 Å apart. There, at one mean-value k-point, away from Γ, VASP relaxed 30 defect structures with PBEsol, and then, with r²SCAN, the best at each charge that the defect held. A relaxation stops, often at its first step in the second functional, once it is predicted to gain under 4 meV more in the first or 8 meV in the second, and that gain is counted. One that runs out of steps may have up to 50 meV left. The size correction (after Kumagai and Oba) uses a static permittivity of 9.5 to 16.1 by axis.", "At a charge of 0 or above, the vacancy's holes can bond the anions around it in many ways. So further starting structures brought those anions together, or moved one towards the empty site. The most promising new structures, if any, were also relaxed in r²SCAN, and count where it finds them clearly lower. A still lower one isn't ruled out.", "The remaining notes are on the crystal's structure and ground state.", "The gap of an oxide of Zn, Cd, In or tetravalent Sn in r²SCAN is often half the real one."], "caution": "Some of these results are doubtful; see the notes after them.", "structure": {"cell": {"a": 6.69, "b": 8.858, "c": 7.206, "beta": 114.86}, "sites": [["Cd", "4e", 0, 0.3355, 0.25], ["Pt", "4a", 0, 0, 0], ["Ge", "4e", 0, 0.6848, 0.25], ["O", "4e", 0, 0.0933, 0.25], ["O", "8f", 0.1149, 0.2054, 0.6159], ["O", "8f", 0.1835, 0.4458, 0.9252]], "relaxed_in": "r²SCAN", "starting_structure": "a calculated one from the Alexandria database"}, "values": {"host_band_gap_eV": 3.41, "stable_charges": [0, -1, -2], "further_charges_may_be_stable": true, "transition_levels": [{"charges": "0/-1", "above_valence_band_eV": null, "below_conduction_band_eV": null}, {"charges": "-1/-2", "above_valence_band_eV": 1.91, "below_conduction_band_eV": 1.5}]}, "ground_state": {"method": "r²SCAN", "program": "our DFT code", "energy_above_hull_meV_per_atom": 38, "magnetic_order": "none"}, "notes_on_the_results": {"notes": ["VASP then ran DD-RSH-CAM on three of the defect's structures and on the perfect cell, with the atoms held. Those are the states that were stable in r²SCAN or might become so, and the hybrid hasn't tested any other charge. The valence-band top is the perfect cell's highest level, moved by r²SCAN's step from its k-point to the true top, and the gap of 3.4 eV is DD-RSH-CAM's by our DFT code. These values leave out spin–orbit coupling, which widens the ground state's gap by 0.07 eV. DD-RSH-CAM's share of exact exchange falls from 100% at short range to 18% at long range, which is the inverse of the crystal's electronic permittivity, and is half way between at 0.3 Å. Where a band edge is made of d levels whose shell isn't full, DD-RSH-CAM's gap can be far too wide: by 1 to 3 eV in the monoxides from MnO to NiO (Liu et al., 2020, J. Phys.: Condens. Matter 32, 015502). In our tests it is 0.7 eV too wide in TiO₂, whose shell is empty, and in LiCoO₂, whose cobalt has no moment, it is 6.5 eV where HSE06 gives 4.2.", "As the Fermi level rises through the gap, the defect's charge goes from 0 to −1, then −2. (0/−1) isn't settled: at a charge of 0, a further hole may well be held like the one before it, but this method can't show by how much. (−1/−2) lies 1.91 eV above the valence-band top and 1.50 eV below the conduction-band bottom. It isn't known whether the defect can turn positive.", "Counting from the valence-band top, the study from r²SCAN's energies, in HSE06's gap of 2.4 eV, has (0/−1) not settled; (−1/−2) at 0.93 eV. That puts (−1/−2) 1.44 eV below HSE06's conduction-band bottom. That study's energy at a charge of −1 isn't plain r²SCAN's, whose self-interaction tends to spread a carrier. The trapped hole's energy is taken from its orbital, as calculated in the same structure without that carrier.", "At a charge of −2, its 5 nearest O (at first 2.15 to 2.37 Å away) move by up to 0.3 Å outwards and 0.1 Å inwards. At a charge of −1, with one unpaired electron and 80% of the atoms' spin on one O, its 5 nearest O (at first 2.15 to 2.37 Å away) move by up to 0.3 Å outwards.", "At a charge of −1, DD-RSH-CAM leaves a force of 1.4 eV/Å, net of any in the perfect cell, on an atom, so that state might gain up to some tenths of an eV by relaxing. With self-interaction taken out, the study in r²SCAN traps a hole 0.93 eV from the valence-band top, at a charge of −1. Methods can differ by half an eV or more on such a carrier, even on one structure."], "on_the_method": {"known_error": "This sort of defect wasn't checked systematically, but donors' levels deeper than 0.1 eV were 0.4 eV from measured ones on average, and anion vacancies' 0.2 eV."}}, "run_times": {"this_property": ["Our DFT code, r²SCAN DFPT permittivity and Born charges with their ground state (16 atoms, 144 k-points, further k-points of its own for the field's response): 49 s on 16 vCPUs (AMD EPYC).", "Our DFT code, RPA@r²SCAN dielectric matrix at one q-point with its ground state (16 atoms, 3 k-points, 808 empty bands, 150 eV screening cutoff): 12 s on 16 vCPUs (AMD EPYC).", "Our DFT code, DD-RSH-CAM single point (16 atoms, 84 k-points): 97 s on 16 vCPUs (AMD EPYC).", "Our DFT code, DD-RSH-CAM's screened stand-in single point with band energies (16 atoms, 84 k-points, bands at 4 k-points): 1.7 min on 16 vCPUs (AMD EPYC).", "Our DFT code, r²SCAN single point (16 atoms, 48 k-points): 11 s on 4 vCPUs (Intel Xeon).", "Our DFT code, HSE06 single point with band energies (16 atoms, 84 k-points, bands at 4 k-points): 83 s on 16 vCPUs (AMD EPYC).", "Our DFT code, r²SCAN single point with band energies (16 atoms, 120 k-points, bands at 4 k-points): 18 s on 4 vCPUs (Intel Xeon).", "Our DFT code, r²SCAN DFPT Γ-point phonons, permittivity and Born charges with their ground state (16 atoms, 144 k-points, further k-points of its own for the field's response): 2.0 min on 16 vCPUs (AMD EPYC).", "pydefect, finite-size charge corrections, 31 runs: 2 to 6 s each on 4 vCPUs, summing to 76 s.", "Its runs, timed or not, include those on the perfect crystal, and the semilocal search for the defect's structures."]}}